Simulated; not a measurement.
{"material": "CuPd(110) on LaB₆(111) (calcium hexaboride structure)", "family": "metal films on borides", "design": {"metal": "CuPd(110)", "substrate": "LaB6(111)"}, "interface": "CuPd(110) on LaB₆(111) (calcium hexaboride structure)", "metal_structure": "caesium chloride", "model": "A clean film on a clean face, at 0 K. It is strained to a common cell with at least six of its atoms to a layer, and never to a smaller one or a multiple of that, even where the two lattices match, so it usually meets the face at many different sites. The work of adhesion is the work to part them, or twice the metal's surface energy if that is less. The contact angle follows from it by the Young–Dupré equation.", "method": "r²SCAN+rVV10 with PAW at 450 eV, in the DFT code. The learned potential PET-MAD searched for the face's reconstruction and the film's placing, and DFT relaxed the lowest that it found, with the ceramic's lower half held and the film's outer layers rigid. There is no dipole correction. Each material's crystal and surface energy, and an insulator's band edges, were calculated once beforehand, and aren't among this design's timed runs.", "check_against_measurements": {"summary": "The work of adhesion was compared with published wetting, mostly read at second hand (Samsonov 1973, Passerone 2006 and 2007, and others). Nearly all is of liquid drops, whose works were divided by 0.78, the median ratio of the liquids' measured tensions to the calculated surface energies. On 18 pairs, changes were 1.21 J/m² off, against 1.36 for predicting none. All 18 were calculated to wet fully, though 13 were measured at over 90°, perhaps on oxidised faces. Each value is then twice the metal's surface energy, whatever the substrate. With one disputed pair, Cu on TiB₂, the method is no better than predicting no change. The height is unchecked. Those pairs are all on TiB₂, ZrB₂ and HfB₂, so the other borides are unchecked, as are films of Sb, Bi and compounds.", "properties": {"work of adhesion": {"bar": "missed, with an error in a change of 1.21 J/m² where at most 0.45 was allowed, and 55% of signs right where 80% were needed", "least_change_taken_as_resolved": "1.3 J/m²"}}}, "warnings": ["The film is perfectly ordered, and none of its elements is let gather at a face. Its contact angle is only formal."], "work_of_adhesion_J_per_m2": 2.51, "work_to_part_J_per_m2": 2.51, "work_to_part_before_sides_relax_J_per_m2": 3.04, "work_to_part_by_PET_MAD_J_per_m2": 1.92, "given_back_as_sides_relax_J_per_m2": {"film": 0.2, "ceramic": 0.33}, "contact_angle_degrees": 73, "metal_surface_energy_J_per_m2": 1.95, "ceramic_surface_energy_mean_of_both_faces_J_per_m2": 1.83, "first_layer_above_highest_ceramic_atom_angstrom": 1.68, "first_layer_to_nearest_ceramic_atom": {"Cu–B": {"least_angstrom": 2.05, "mean_angstrom": 2.42, "film_atoms": 10, "film_atoms_near_the_least": 7, "near_means_within_angstrom": 0.35}, "Cu–La": {"least_angstrom": 2.83, "mean_angstrom": 3.29, "film_atoms": 10, "film_atoms_near_the_least": 4, "near_means_within_angstrom": 0.35}, "Pd–B": {"least_angstrom": 2.11, "mean_angstrom": 2.3, "film_atoms": 10, "film_atoms_near_the_least": 9, "near_means_within_angstrom": 0.35}, "Pd–La": {"least_angstrom": 2.83, "mean_angstrom": 3.19, "film_atoms": 10, "film_atoms_near_the_least": 6, "near_means_within_angstrom": 0.35}}, "in_the_top_angstrom_of_a_cell_of_the_bare_face": "6 B and 1 La", "area_angstrom2": 119.1, "film_principal_strains": [-0.0114, -0.0313], "angle_as_laid_between_film_shortest_in_plane_bond_and_face_shortest_repeat_degrees": 5.8, "k_mesh": [4, 2, 1], "crystals": ["LaB₆ is indexed in Pm-3m, with a = 4.147 Å, as DFT relaxed it. It started from the Crystallography Open Database's entry 2104747, which PET-MAD relaxed first.", "CuPd is indexed in Pm-3m, with a = 2.966 Å, as DFT relaxed it. It started from the Crystallography Open Database's entry 9008813, which PET-MAD relaxed first."], "structure_relaxed_by_PET_MAD": {"cell_angstrom": [[5.864, 0.0, 0.0], [-0.0, 20.315, 0.0], [0.0, 0.0, 27.382]], "elements": ["B", "B", "B", "B", "B", "B", "B", "B", "B", "B", "B", "B", "La", "La", "La", "La", "B", "B", "B", "B", "B", "B", "B", "B", "B", "B", "B", "B", "B", "B", "B", "B", "B", "B", "B", "B", "B", "B", "B", "B", "La", "La", "La", "La", "B", "B", "B", "B", "B", "B", "B", "B", "B", "B", "B", "B", "B", "B", "B", "B", "B", "B", "B", "B", "B", "B", "B", "B", "La", "La", "La", "La", "B", "B", "B", "B", "B", "B", "B", "B", "B", "B", "B", "B", "B", "B", "B", "B", "B", "B", "B", "B", "B", "B", "B", "B", "La", "La", "La", "La", "B", "B", "B", "B", "B", "B", "B", "B", "B", "B", "B", "B", "Pd", "Pd", "Pd", "Pd", "Pd", "Pd", "Pd", "Pd", "Pd", "Pd", "Cu", "Cu", "Cu", "Cu", "Cu", "Cu", "Cu", "Cu", "Cu", "Cu", "Pd", "Pd", "Pd", "Pd", "Pd", "Pd", "Pd", "Pd", "Pd", "Pd", "Cu", "Cu", "Cu", "Cu", "Cu", "Cu", "Cu", "Cu", "Cu", "Cu", "Pd", "Pd", "Pd", "Pd", "Pd", "Pd", "Pd", "Pd", "Pd", "Pd", "Cu", "Cu", "Cu", "Cu", "Cu", "Cu", "Cu", "Cu", "Cu", "Cu", "Pd", "Pd", "Pd", "Pd", "Pd", "Pd", "Pd", "Pd", "Pd", "Pd", "Cu", "Cu", "Cu", "Cu", "Cu", "Cu", "Cu", "Cu", "Cu", "Cu"], "positions_angstrom": [[3.741, 14.77, 5.5], [0.809, 19.849, 5.5], [3.741, 4.613, 5.5], [0.809, 9.692, 5.5], [0.0, 11.091, 5.501], [2.933, 16.17, 5.501], [0.0, 0.933, 5.501], [2.933, 6.012, 5.501], [2.125, 14.77, 5.502], [5.057, 19.848, 5.502], [2.125, 4.612, 5.502], [5.057, 9.691, 5.502], [2.932, 11.85, 5.956], [5.864, 16.929, 5.956], [2.932, 1.693, 5.956], [5.864, 6.772, 5.956], [4.993, 14.047, 6.272], [2.061, 19.126, 6.272], [4.993, 3.889, 6.272], [2.061, 8.968, 6.272], [5.864, 12.537, 6.272], [2.932, 17.616, 6.272], [5.864, 2.379, 6.272], [2.932, 7.458, 6.272], [0.872, 14.047, 6.273], [3.804, 19.126, 6.273], [0.872, 3.889, 6.273], [3.804, 8.968, 6.273], [0.881, 13.034, 7.732], [3.814, 18.113, 7.732], [0.881, 2.876, 7.732], [3.814, 7.955, 7.732], [5.864, 14.561, 7.731], [2.932, 19.64, 7.731], [5.864, 4.404, 7.731], [2.932, 9.483, 7.731], [4.982, 13.034, 7.731], [2.05, 18.113, 7.731], [4.982, 2.877, 7.731], [2.05, 7.955, 7.731], [0.002, 10.155, 8.316], [2.934, 15.234, 8.316], [0.002, 20.313, 8.316], [2.934, 5.076, 8.316], [2.052, 12.358, 8.723], [4.984, 17.437, 8.723], [2.052, 2.201, 8.723], [4.984, 7.28, 8.723], [2.932, 10.834, 8.723], [-0.0, 15.913, 8.723], [2.932, 0.677, 8.723], [-0.0, 5.756, 8.723], [3.812, 12.358, 8.723], [0.88, 17.437, 8.723], [3.812, 2.201, 8.723], [0.88, 7.28, 8.723], [3.794, 11.354, 10.174], [0.9, 16.419, 10.152], [3.824, 1.177, 10.18], [0.856, 6.27, 10.17], [2.936, 12.865, 10.16], [0.024, 17.946, 10.165], [2.921, 2.694, 10.173], [-0.024, 7.801, 10.163], [2.041, 11.353, 10.164], [5.009, 16.426, 10.152], [2.067, 1.173, 10.182], [4.969, 6.257, 10.17], [5.9, 13.534, 10.818], [2.964, 18.617, 10.854], [5.839, 3.37, 10.85], [2.931, 8.46, 10.771], [4.959, 10.704, 11.178], [2.094, 15.741, 11.144], [5.015, 0.494, 11.206], [2.011, 5.568, 11.165], [2.972, 14.211, 11.151], [5.913, 19.292, 11.193], [2.888, 4.046, 11.159], [5.815, 9.184, 11.144], [0.838, 10.704, 11.155], [3.851, 15.742, 11.13], [0.912, 0.491, 11.211], [3.777, 5.556, 11.165], [3.906, 14.722, 12.549], [0.923, 19.779, 12.698], [3.741, 4.535, 12.624], [0.85, 9.667, 12.567], [5.855, 11.204, 12.66], [2.993, 16.254, 12.564], [5.883, 0.995, 12.68], [2.871, 6.071, 12.609], [2.108, 14.716, 12.585], [5.019, 19.77, 12.646], [1.971, 4.556, 12.612], [4.963, 9.679, 12.642], [2.906, 11.791, 13.008], [5.946, 16.939, 12.922], [2.936, 1.676, 13.033], [5.78, 6.874, 12.975], [5.1, 14.145, 13.594], [2.115, 19.052, 13.752], [4.882, 3.84, 13.636], [2.039, 8.939, 13.422], [0.053, 12.59, 13.684], [3.05, 17.525, 13.659], [-0.072, 2.364, 13.678], [2.856, 7.47, 13.502], [0.943, 14.093, 13.604], [3.879, 19.014, 13.615], [0.758, 3.899, 13.595], [3.738, 8.938, 13.566], [7.825, 25.663, 15.019], [7.744, 21.506, 15.616], [7.724, 17.381, 15.478], [7.742, 13.38, 15.485], [7.804, 29.6, 15.503], [4.937, 25.534, 15.373], [4.901, 21.575, 15.473], [4.676, 17.452, 15.457], [4.719, 13.292, 15.522], [4.895, 29.651, 15.383], [6.338, 27.601, 15.732], [6.467, 23.58, 15.564], [6.301, 19.437, 15.259], [6.174, 15.343, 15.348], [6.351, 11.343, 15.408], [9.361, 27.592, 15.507], [9.232, 23.595, 15.54], [9.193, 19.566, 15.51], [9.215, 15.356, 14.579], [9.21, 11.282, 15.725], [7.853, 27.629, 17.702], [7.813, 23.494, 17.701], [7.725, 19.471, 17.622], [7.801, 15.417, 17.475], [7.714, 11.292, 17.693], [4.826, 27.499, 17.708], [4.864, 23.602, 17.66], [4.876, 19.454, 17.561], [4.764, 15.394, 17.526], [4.912, 11.363, 17.671], [6.45, 25.571, 17.492], [6.259, 21.522, 17.696], [6.271, 17.389, 17.621], [6.319, 13.42, 17.662], [6.26, 29.564, 17.612], [9.158, 25.548, 17.407], [9.305, 21.484, 17.653], [9.219, 17.465, 17.689], [9.191, 13.331, 17.677], [9.335, 29.643, 17.622], [7.78, 25.55, 19.785], [7.78, 21.487, 19.785], [7.78, 17.424, 19.785], [7.78, 13.361, 19.785], [7.78, 29.613, 19.785], [4.848, 25.55, 19.785], [4.848, 21.487, 19.785], [4.848, 17.424, 19.785], [4.848, 13.361, 19.785], [4.848, 29.613, 19.785], [6.314, 27.582, 19.785], [6.314, 23.519, 19.785], [6.314, 19.456, 19.785], [6.314, 15.393, 19.785], [6.314, 11.33, 19.785], [9.247, 27.582, 19.785], [9.247, 23.519, 19.785], [9.247, 19.456, 19.785], [9.247, 15.393, 19.785], [9.247, 11.33, 19.785], [7.78, 27.582, 21.882], [7.78, 23.519, 21.882], [7.78, 19.456, 21.882], [7.78, 15.393, 21.882], [7.78, 11.33, 21.882], [4.848, 27.582, 21.882], [4.848, 23.519, 21.882], [4.848, 19.456, 21.882], [4.848, 15.393, 21.882], [4.848, 11.33, 21.882], [6.314, 25.55, 21.882], [6.314, 21.487, 21.882], [6.314, 17.424, 21.882], [6.314, 13.361, 21.882], [6.314, 29.613, 21.882], [9.247, 25.55, 21.882], [9.247, 21.487, 21.882], [9.247, 17.424, 21.882], [9.247, 13.361, 21.882], [9.247, 29.613, 21.882]]}, "structure_relaxed_by_DFT": {"cell_angstrom": [[5.864, 0.0, 0.0], [-0.0, 20.315, 0.0], [0.0, 0.0, 27.382]], "elements": ["B", "B", "B", "B", "B", "B", "B", "B", "B", "B", "B", "B", "La", "La", "La", "La", "B", "B", "B", "B", "B", "B", "B", "B", "B", "B", "B", "B", "B", "B", "B", "B", "B", "B", "B", "B", "B", "B", "B", "B", "La", "La", "La", "La", "B", "B", "B", "B", "B", "B", "B", "B", "B", "B", "B", "B", "B", "B", "B", "B", "B", "B", "B", "B", "B", "B", "B", "B", "La", "La", "La", "La", "B", "B", "B", "B", "B", "B", "B", "B", "B", "B", "B", "B", "B", "B", "B", "B", "B", "B", "B", "B", "B", "B", "B", "B", "La", "La", "La", "La", "B", "B", "B", "B", "B", "B", "B", "B", "B", "B", "B", "B", "Pd", "Pd", "Pd", "Pd", "Pd", "Pd", "Pd", "Pd", "Pd", "Pd", "Cu", "Cu", "Cu", "Cu", "Cu", "Cu", "Cu", "Cu", "Cu", "Cu", "Pd", "Pd", "Pd", "Pd", "Pd", "Pd", "Pd", "Pd", "Pd", "Pd", "Cu", "Cu", "Cu", "Cu", "Cu", "Cu", "Cu", "Cu", "Cu", "Cu", "Pd", "Pd", "Pd", "Pd", "Pd", "Pd", "Pd", "Pd", "Pd", "Pd", "Cu", "Cu", "Cu", "Cu", "Cu", "Cu", "Cu", "Cu", "Cu", "Cu", "Pd", "Pd", "Pd", "Pd", "Pd", "Pd", "Pd", "Pd", "Pd", "Pd", "Cu", "Cu", "Cu", "Cu", "Cu", "Cu", "Cu", "Cu", "Cu", "Cu"], "positions_angstrom": [[3.741, 14.77, 5.5], [0.809, 19.849, 5.5], [3.741, 4.613, 5.5], [0.809, 9.692, 5.5], [0.0, 11.091, 5.501], [2.933, 16.17, 5.501], [0.0, 0.933, 5.501], [2.933, 6.012, 5.501], [2.125, 14.77, 5.502], [5.057, 19.848, 5.502], [2.125, 4.612, 5.502], [5.057, 9.691, 5.502], [2.932, 11.85, 5.956], [5.864, 16.929, 5.956], [2.932, 1.693, 5.956], [5.864, 6.772, 5.956], [4.993, 14.047, 6.272], [2.061, 19.126, 6.272], [4.993, 3.889, 6.272], [2.061, 8.968, 6.272], [5.864, 12.537, 6.272], [2.932, 17.616, 6.272], [5.864, 2.379, 6.272], [2.932, 7.458, 6.272], [0.872, 14.047, 6.273], [3.804, 19.126, 6.273], [0.872, 3.889, 6.273], [3.804, 8.968, 6.273], [0.881, 13.034, 7.732], [3.814, 18.113, 7.732], [0.881, 2.876, 7.732], [3.814, 7.955, 7.732], [5.864, 14.561, 7.731], [2.932, 19.64, 7.731], [5.864, 4.404, 7.731], [2.932, 9.483, 7.731], [4.982, 13.034, 7.731], [2.05, 18.113, 7.731], [4.982, 2.877, 7.731], [2.05, 7.955, 7.731], [0.002, 10.155, 8.316], [2.934, 15.234, 8.316], [0.002, 20.313, 8.316], [2.934, 5.076, 8.316], [2.052, 12.358, 8.723], [4.984, 17.437, 8.723], [2.052, 2.201, 8.723], [4.984, 7.28, 8.723], [2.932, 10.834, 8.723], [0.0, 15.913, 8.723], [2.932, 0.677, 8.723], [0.0, 5.756, 8.723], [3.812, 12.358, 8.723], [0.88, 17.437, 8.723], [3.812, 2.201, 8.723], [0.88, 7.28, 8.723], [3.801, 11.354, 10.165], [0.9, 16.414, 10.15], [3.829, 1.173, 10.172], [0.872, 6.271, 10.162], [2.931, 12.871, 10.155], [0.02, 17.947, 10.162], [2.93, 2.699, 10.172], [-0.021, 7.805, 10.164], [2.037, 11.354, 10.156], [5.001, 16.42, 10.151], [2.06, 1.171, 10.173], [4.971, 6.256, 10.176], [5.874, 13.555, 10.67], [2.97, 18.616, 10.681], [5.858, 3.377, 10.7], [2.904, 8.478, 10.659], [4.965, 10.714, 11.158], [2.089, 15.745, 11.127], [5.007, 0.492, 11.182], [2.025, 5.575, 11.146], [2.964, 14.212, 11.141], [5.908, 19.283, 11.168], [2.893, 4.045, 11.161], [5.818, 9.181, 11.138], [0.847, 10.715, 11.136], [3.839, 15.74, 11.112], [0.912, 0.487, 11.182], [3.798, 5.563, 11.188], [3.894, 14.73, 12.552], [0.926, 19.769, 12.659], [3.743, 4.522, 12.632], [0.859, 9.689, 12.546], [5.865, 11.231, 12.627], [2.988, 16.261, 12.556], [5.886, 0.993, 12.643], [2.867, 6.087, 12.602], [2.1, 14.727, 12.572], [5.012, 19.765, 12.615], [1.939, 4.553, 12.572], [4.971, 9.688, 12.625], [2.927, 11.807, 12.957], [5.925, 16.925, 12.886], [2.917, 1.663, 12.976], [5.792, 6.874, 12.93], [5.103, 14.152, 13.564], [2.119, 19.06, 13.702], [4.88, 3.798, 13.628], [2.059, 8.969, 13.371], [0.07, 12.6, 13.652], [3.043, 17.545, 13.615], [-0.032, 2.356, 13.63], [2.855, 7.499, 13.478], [0.929, 14.098, 13.571], [3.864, 19.029, 13.58], [0.736, 3.899, 13.537], [3.733, 8.958, 13.511], [7.921, 25.669, 14.819], [7.738, 21.531, 15.571], [7.686, 17.424, 15.425], [7.736, 13.332, 15.43], [7.804, 29.579, 15.453], [4.954, 25.539, 15.328], [4.902, 21.643, 15.405], [4.661, 17.464, 15.406], [4.704, 13.276, 15.481], [4.934, 29.606, 15.284], [6.402, 27.543, 15.705], [6.518, 23.641, 15.541], [6.271, 19.482, 15.23], [6.17, 15.326, 15.336], [6.322, 11.334, 15.389], [9.361, 27.597, 15.492], [9.231, 23.607, 15.526], [9.196, 19.589, 15.475], [9.167, 15.368, 14.661], [9.235, 11.23, 15.692], [7.869, 27.646, 17.662], [7.817, 23.489, 17.656], [7.729, 19.486, 17.566], [7.802, 15.427, 17.401], [7.716, 11.305, 17.624], [4.839, 27.504, 17.636], [4.874, 23.615, 17.596], [4.874, 19.458, 17.507], [4.761, 15.41, 17.467], [4.913, 11.374, 17.622], [6.469, 25.579, 17.441], [6.252, 21.522, 17.631], [6.274, 17.402, 17.566], [6.314, 13.435, 17.596], [6.263, 29.576, 17.547], [9.151, 25.557, 17.346], [9.315, 21.492, 17.586], [9.209, 17.47, 17.622], [9.19, 13.347, 17.62], [9.347, 29.655, 17.548], [7.783, 25.552, 19.709], [7.783, 21.489, 19.709], [7.783, 17.426, 19.709], [7.783, 13.363, 19.709], [7.783, 29.615, 19.709], [4.851, 25.552, 19.709], [4.851, 21.489, 19.709], [4.851, 17.426, 19.709], [4.851, 13.363, 19.709], [4.851, 29.615, 19.709], [6.317, 27.584, 19.709], [6.317, 23.521, 19.709], [6.317, 19.458, 19.709], [6.317, 15.395, 19.709], [6.317, 11.332, 19.709], [9.249, 27.584, 19.709], [9.249, 23.521, 19.709], [9.249, 19.458, 19.709], [9.249, 15.395, 19.709], [9.249, 11.332, 19.709], [7.783, 27.584, 21.806], [7.783, 23.521, 21.806], [7.783, 19.458, 21.806], [7.783, 15.395, 21.806], [7.783, 11.332, 21.806], [4.851, 27.584, 21.806], [4.851, 23.521, 21.806], [4.851, 19.458, 21.806], [4.851, 15.395, 21.806], [4.851, 11.332, 21.806], [6.317, 25.552, 21.806], [6.317, 21.489, 21.806], [6.317, 17.426, 21.806], [6.317, 13.363, 21.806], [6.317, 29.615, 21.806], [9.249, 25.552, 21.806], [9.249, 21.489, 21.806], [9.249, 17.426, 21.806], [9.249, 13.363, 21.806], [9.249, 29.615, 21.806]]}, "notes_on_the_results": {"warnings": ["The ceramic's top, from which the height is taken, is at its highest B, and 0.31 Å above the bare face's. Of the atoms in its outer 1 Å, 10 of 24 B have risen by 0.13 to 0.32 Å. The rest have kept their heights within 0.1 Å."]}, "run_times": ["search of a film's placings with PET-MAD (192 atoms): 214 s on 16 vCPUs (AMD EPYC).", "r²SCAN+rVV10 relaxation of a slab, 5 runs (80 to 192 atoms): 98 to 1,467 s each on 16 vCPUs (AMD EPYC, Intel Xeon)."]}